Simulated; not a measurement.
{"formula": "Hf2Cr3Mn", "space_group": "C2/m", "property": "plasma frequency and Fermi velocity", "method": {"name": "r²SCAN", "program": "The DFT code and BoltzTraP2 26.3.1", "known_error": "In our tests on 28 metals, its plasma frequencies missed the measured ones by 13% in the median and were mostly too high, most of all in the magnets Fe and FeSn, at 1.7 and 2.6 times the measured."}, "notes": ["BoltzTraP2 interpolated the bands from 595 irreducible k-points. The sums over the Fermi surface are at 300 K, without spin–orbit coupling. The plasma frequency is Drude's, unscreened. All electrons are taken to have one mean free path λ, which isn't calculated. Correlations that make electrons heavier are left out.", "These are the figures of the magnetic order that is given, and can change much with that order.", "The remaining notes are on the crystal's structure and ground state.", "r²SCAN puts the magnetic metals Cr, Fe and Co too low in energy beside many of their compounds, so one that has been made can seem unstable, most of all where that element is among its competing phases.", "A non-collinear magnetic order, of which none was calculated, may be lower.", "r²SCAN can give a metal moments that are too large, or that the real one lacks, and can choose the wrong order."], "values": {"plasma_frequency_eV": 2.84, "rms_fermi_velocity_1e5_m_per_s": 2.68, "resistivity_times_mean_free_path_1e-16_ohm_m2": 17.3, "lowest_plasma_frequency_eV": 2.36, "highest_plasma_frequency_eV": 3.21, "resistivity_times_mean_free_path_along_best_axis_1e-16_ohm_m2": 14.2, "resistivity_times_mean_free_path_along_worst_axis_1e-16_ohm_m2": 25.1, "spin_polarisation_of_current_percent": 10}, "structure": {"cell": {"a": 8.68, "b": 5.278, "c": 5.245, "beta": 127.17}, "sites": [["Hf", "4i", 0.3747, 0, 0.6243], ["Cr", "2a", 0, 0, 0], ["Cr", "4e", 0.25, 0.25, 0], ["Mn", "2c", 0, 0, 0.5]], "relaxed_in": "r²SCAN", "starting_structure": "a calculated one from the Alexandria database"}, "ground_state": {"method": "r²SCAN", "program": "dft", "energy_above_hull_meV_per_atom": 61, "magnetic_order": "ferrimagnetic"}, "notes_on_the_results": {"notes": ["The plasma frequency is 3.21 eV at 2° from c, 2.89 along b and 2.36 at 2° from the normal to the bc plane, with a root mean square of 2.84.", "The resistivity times λ is 14.2 × 10⁻¹⁶ Ω m² at 2° from c, 15.8 along b and 25.1 at 2° from the normal to the bc plane, with a harmonic mean of 17.3.", "The mean plasma frequency is 2.11 eV for the majority spin and 1.91 eV for the minority spin, which add in squares. In these sums the two spins have 0.30 and 0.39 states per eV and atom, with root-mean-square velocities of 3.02 and 2.39 × 10⁵ m/s. With one relaxation time, the current's spin polarisation is 10%, in favour of the majority spin.", "The remaining notes are on the crystal's structure and ground state.", "The crystal's relaxation began in space group R-3m with 6 atoms in the primitive cell, and didn't keep that symmetry."]}, "run_times": {"this_property": ["r²SCAN single point with band energies, 3 runs (6 atoms, 945 k-points, spin-polarised): from 26 s (bands at 205 k-points) to 30 s (bands at 595 k-points) on 16 vCPUs (AMD EPYC), summing to 85 s.", "BoltzTraP2, band interpolation and Boltzmann transport, 2 runs (6 atoms, 11 bands): 6 s (205 irreducible k-points) and 7 s (595 irreducible k-points) on 4 vCPUs (AMD EPYC).", "Together these used 24 vCPU-minutes."]}}